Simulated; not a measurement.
{"formula": "Sc5Ga2Sb", "space_group": "I4/mcm", "property": "Bader charges", "method": {"name": "r²SCAN, with Bader's analysis of the density", "program": "our DFT code", "known_error": "In our tests on over 100 crystals, our DFT code's and VASP's mean charges of an element differed by 0.01 e in the median, and by about 0.3 e at most, in perchlorates, where our DFT code's match a calculation with all the electrons."}, "notes": ["Sites are numbered by element in the order of the structure's list, and are given only where an element's atoms differ by 0.05 e or more.", "A Bader charge is not an oxidation state: in a salt it's usually smaller, and in an alloy it also counts how the atoms share the space.", "Our own script averages the atoms' charges, and gives any maximum of the density on a bond between two like atoms of a non-metal or metalloid to those atoms.", "Electrons between the atoms, as in an electride, count as an atom's unless the density has a maximum there.", "The values leave out spin–orbit coupling."], "caution": "The crystal's structure or ground state is in some doubt; see the notes after the results.", "values": {"mean_charges_e": {"Sc": 1.31, "Ga": -2.04, "Sb": -2.24}, "charges_of_unlike_sites_e": {"Sc1": 1.39, "Sc2": 1.29}, "mean_basin_volumes_Å3": {"Sc": 14.0, "Ga": 29.6, "Sb": 40.1}, "electrons_outside_the_atoms_per_formula_unit": 0.24}, "structure": {"cell": {"a": 7.339, "c": 12.759}, "sites": [["Sc", "4c", 0, 0, 0], ["Sc", "16l", 0.161, 0.661, 0.1447], ["Ga", "8h", 0.368, 0.868, 0], ["Sb", "4a", 0, 0, 0.25]], "relaxed_in": "r²SCAN", "starting_structure": "a calculated one from the Alexandria database"}, "ground_state": {"method": "r²SCAN", "program": "our DFT code", "energy_above_hull_meV_per_atom": 9, "magnetic_order": "ferromagnetic"}, "notes_on_the_results": {"notes": ["The density has maxima away from the nuclei, whose 0.24 electrons per formula unit belong to no atom.", "The remaining notes are on the crystal's structure and ground state.", "DFT often gives a metal weak moments that the real one lacks, so this one's may not be real."]}, "run_times": {"this_property": ["Our DFT code, r²SCAN single point with Bader charges (16 atoms, 256 k-points, spin-polarised): 46 s on 16 vCPUs (AMD EPYC)."]}}